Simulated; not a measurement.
{"formula": "KBaBiO4", "space_group": "I4mm", "property": "refractive index and optical absorption", "method": {"name": "r²SCAN by independent particles, moved to HSE06's gap, without excitons, local fields, phonons or spin–orbit coupling", "program": "dft", "known_error": "In our tests on 54 crystals with direct gaps over 1.2 eV, it missed the refractive index measured below the gap by 3% on average, while Abbe numbers were about a quarter too high, and absorption near the edge was often only half the measured."}, "notes": ["If p, d or f levels of Bi form a band edge, spin–orbit coupling mixes them, which can brighten a weak or forbidden transition, though not one that parity forbids.", "The onsets share the error of HSE06's gap. In our tests on 150 semiconductors to which it gave 1 to 4 eV, HSE06 missed the measured gap by 0.3 eV on average, and was up to about 1 eV too narrow in ionic ones.", "The remaining notes are on the crystal's structure and ground state.", "The gap in r²SCAN is typically 20 to 30% too narrow, by our tests."], "caution": "Some of these results are doubtful; see the notes after them.", "values": {"refractive_index_at_long_wavelengths": 2.02, "electronic_permittivity": 4.09, "refractive_index_at_589_nm": 2.13, "refractive_index_at_589_nm_by_polarisation": {"across c": 2.09, "along c": 2.2}, "birefringence_at_long_wavelengths": 0.097, "birefringence_at_589_nm": 0.11, "abbe_number": null, "onset_of_direct_absorption_at_1_per_μm_eV": 2.87, "onset_above_band_gap_eV": 0.44, "onset_of_direct_absorption_at_10_per_μm_eV": 3.15, "direct_absorption_at_589_nm_per_μm": 0, "efficiency_of_an_ideal_solar_cell_0.5_μm_thick_by_direct_absorption_percent": 5.0}, "structure": {"cell": {"a": 4.254, "c": 13.274}, "sites": [["K", "2a", 0, 0, 0], ["Ba", "2a", 0, 0, 0.2975], ["Bi", "2a", 0, 0, 0.643], ["O", "2a", 0, 0, 0.4907], ["O", "2a", 0, 0, 0.7991], ["O", "4b", 0, 0.5, 0.1553]], "relaxed_in": "r²SCAN", "starting_structure": "a calculated one from the Alexandria database"}, "ground_state": {"method": "r²SCAN", "program": "dft", "energy_above_hull_meV_per_atom": 0, "magnetic_order": "none"}, "notes_on_the_results": {"notes": ["Every transition is moved up by 0.95 eV, which makes the least direct gap 2.86 eV, as in HSE06. The band gap in HSE06 is 2.43 eV, and without phonons nothing is absorbed between the two.", "The transition across r²SCAN's least direct gap, at Γ, is weak: its Kane energy 2|p|²/m is 0.66 eV, as a mean over polarisations (0.99 across c and 0.00 along c). That is summed over the 2 transitions within about 0.03 eV of the lowest. The first transition at that point whose mean Kane energy is 1 eV or more lies 0.43 eV higher.", "The polarisations' onsets lie close together: their spread, from where one reaches 1 per μm to where all do, is 0.05 eV.", "Up to 10 eV, the mean ε₂, smoothed by 0.1 eV, has peaks of 2.3 at 4.1 eV, 5.0 at 5.9 eV, 4.6 at 7.7 eV and 4.0 at 9.6 eV.", "The mean index rises by 0.1083 from 656 to 486 nm, for an Abbe number of 10.4, which doesn't count, since with phonons the crystal would absorb some of that light across its indirect gap.", "Sunlight (AM1.5G) offers 7.1 mA/cm² above the band gap of 2.43 eV, of which a film 500 nm thick on a mirror, with no reflection at its front, absorbs 2.6 by direct transitions. With only the radiative loss of a perfect absorber with that gap, a film's efficiency would be 5.0%. With so indirect a gap a real film also absorbs with a phonon's help, as silicon does, and could be far more efficient."]}, "run_times": {"this_property": ["HSE06 single point with band energies (7 atoms, 147 k-points, bands at 5 k-points): 25 s on 16 vCPUs (Intel Xeon).", "r²SCAN single point with independent-particle optics (7 atoms, 147 k-points, 59 bands, k·p interpolation between the k-points): 22 s on 4 vCPUs (AMD EPYC).", "r²SCAN single point with independent-particle optics (7 atoms, 147 k-points, 1 k-point for the optics, 17 empty bands): 8 s on 4 vCPUs (AMD EPYC).", "Together these used 8.7 vCPU-minutes."]}}